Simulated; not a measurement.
{"formula": "MnCuAl", "space_group": "P4/nmm", "property": "altermagnetism and spin splitting", "method": {"name": "r²SCAN", "program": "dft", "known_error": "Its classing of a given order agreed with a second analysis for all 137 antiferromagnets in our tests, so it is as sure as the calculated order and structure."}, "notes": ["In the calculated order, spins are opposed in all of the Mn–Mn pairs at 2.59 Å and in none at 2.93 Å. The real crystal's pattern can be another.", "The remaining notes are on the crystal's structure and ground state.", "r²SCAN can give a metal moments that are too large, or that the real one lacks, and can choose the wrong order.", "r²SCAN's large moments on Mn made several metals' volumes over 5% too large in our tests."], "structure": {"origin_choice": 2, "cell": {"a": 2.927, "c": 9.182}, "sites": [["Mn", "2c", 0.25, 0.25, 0.0846], ["Cu", "2c", 0.25, 0.25, 0.4246], ["Al", "2c", 0.25, 0.25, 0.735]], "relaxed_in": "r²SCAN", "starting_structure": "a calculated one from the Alexandria database"}, "values": {"is_altermagnet": false, "largest_spin_moment_within_a_sphere_μB": 3.3}, "ground_state": {"method": "r²SCAN", "program": "dft", "energy_above_hull_meV_per_atom": 68, "magnetic_order": "antiferromagnetic"}, "notes_on_the_results": {"notes": ["It isn't an altermagnet, since a translation takes one spin's atoms to the other's, which makes the two spins' bands the same at every k-point. None of the orders that were searched is one."]}}